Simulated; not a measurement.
{"molecule": "SiF4(NH3)", "what": "The cross section and rate for the ionisation of amminetetrafluorosilicon by electrons, with its polarisability, in the gas", "formula": "H3F4NSi", "ligands": {"NH3": "ammine"}, "about": "Each species is calculated as one molecule in vacuum, in its lowest form found. Molecules are chosen to fill series, and some have never been made.", "series": ["The ions of MF4(NH3), in the gas", "The ions of SiF4L (L neutral), in the gas", "The ions of SiFₙ(NH3), in the gas"], "method": {"structure": "The lowest form found of the neutral, a singlet, from starts that the learned potential OrbMol-v2 proposed. It was relaxed in ωB97X-D3(BJ), in PySCF.", "cross_section": "The binary-encounter-Bethe (BEB) model of Kim and Rudd (Phys. Rev. A 50, 3954), a formula with no fitted constant, on the binding and kinetic energies of Hartree–Fock orbitals from PySCF 2.15.1. Those are in def2-TZVP. The level with the largest share (95%) of the orbital that ωB97X-D3(BJ)'s ion lacks is moved to ωB97M-V's vertical ionisation energy, as is any that lies above that, and the others keep Hartree–Fock's energies, which are often too deep. The rates depend strongly on those levels, so they're rougher than the peak. It's the total over all the ions that a collision gives, but leaves out excitation followed by autoionisation. Orbitals of like energies are listed together. Atoms beyond Ne have that basis uncontracted, and SBKJC core potentials, after Huo and Kim (Chem. Phys. Lett. 319, 576). Ionisation from those cores is left out.", "on_G₀W₀'s_levels": "The same sum, on ωB97X-D3(BJ)'s orbitals in that basis, with their binding energies from PySCF's G₀W₀ (density-fitted, by analytic continuation), and with no level moved. Each estimates a band of the photoelectron spectrum, without spin–orbit coupling, though beyond about 20 eV a real band often breaks up into satellites. Levels that DFT puts deeper than 40 eV only keep DFT's energies, and are marked so. A level's make-up is Löwdin's, in the free atoms' orbitals.", "dipole_and_polarisability": "ωB97M-V without its VV10 term, in PySCF, with all electrons in x2c-TZVPPall and diffuse functions. The polarisability is the electronic part alone, from the dipole in small static fields."}, "checks_against_measurements": ["On 13 measured peak cross sections of main-group molecules (etchants, CO2 and halides of Si, Ga, Ge and Sn), BEB on Hartree–Fock's levels is off by a mean of 1.54 Å² (20.6%), and it misses the limits that were set beforehand (20% in values, 50% in their differences, and 85% of those with the right sign). Its mean signed error is -9.8%, and its largest is 3.71 Å². Its differences between related molecules are 38% off, and 10 of the 11 that are clearly not zero have the right sign. On those 13, BEB on G₀W₀'s levels is off by 22.7%, and misses the limits too. On 7 more (alcohols, oxides of nitrogen and C2H2), which are too few to judge, the two are off by 12.5% and 20.6%, or 16.1% and 19.5% with a rough value for SiMe4.", "The rates, and the cross sections away from the peak, aren't checked.", "On 240 measured photoelectron bands up to 20 eV, of 50 small closed-shell molecules with no metal (matched in order), G₀W₀ is off by a mean of 0.24 eV (1.6%) and at most 1.0 eV, which passes the limit of 3% that was set beforehand. On 58 measured first bands of closed shells, many with heavy atoms, G₀W₀ is off by a mean of 0.15 eV (1.3%) and at most 0.5 eV, which passes the limit of 3% that was set beforehand. Radicals' aren't checked.", "On 16 measured polarisabilities (of hydrides, halides, three metallocenes and OsO4), ωB97M-V is off by a mean of 0.31 Å³ (3.6%), which passes the limit of 6% that was set beforehand, as do its trends. It had no case like this one, so this counts as unchecked."], "doubts": ["Some of these results are doubtful; see the notes after them."], "vertical_ionisation_energy_eV": {"ωB97M-V": 12.97, "PBE0-D3(BJ)": 12.68, "r²SCAN-D4": 12.23, "B2GP-PLYP-D3(BJ)": 13.16, "CCSD(T)": 13.33}, "Hartree–Fock_orbitals_[binding_eV,kinetic_eV,electrons]": [[14.7, 60.9, 2, "moved to the ionisation energy"], [16.4, 88.5, 4], [17.4, 85.5, 4], [18.2, 78.5, 8], [19.8, 67.4, 6], [20.2, 50.2, 4], [22.1, 66.1, 2], [33.9, 49.9, 2], [42.1, 105.1, 2], [43.4, 101.4, 6], [425.5, 601.8, 2], [715.1, 1013.3, 8]], "BEB_cross_section_Å²": {"15 eV": 0.0975, "20 eV": 0.727, "30 eV": 3.39, "50 eV": 6.43, "70 eV": 7.76, "100 eV": 8.39, "200 eV": 7.72, "500 eV": 5.09, "1000 eV": 3.24}, "its_peak": {"eV": 114, "Å²": 8.43}, "BEB_rate_coefficient_for_Maxwellian_electrons_m³_per_s": {"kT = 2 eV": {"value": 1.8e-17, "with_the_methods'_highest_and_lowest_ionisation_energies": [1.5e-17, 2.5e-17]}, "kT = 3 eV": {"value": 2.9e-16, "with_the_methods'_highest_and_lowest_ionisation_energies": [2.7e-16, 3.5e-16]}, "kT = 5 eV": {"value": 3.6e-15, "with_the_methods'_highest_and_lowest_ionisation_energies": [3.5e-15, 3.9e-15]}, "kT = 10 eV": {"value": 3.2e-14, "with_the_methods'_highest_and_lowest_ionisation_energies": [3.1e-14, 3.3e-14]}}, "on_G₀W₀'s_levels": {"G₀W₀_levels_[binding_eV,kinetic_eV,electrons,make-up]": [[13.5, 70.8, 2, "49% N 2p, 44% F 2p"], [14.4, 90.3, 4, "99% F 2p"], [15.3, 88.3, 2, "100% F 2p"], [15.7, 83.6, 2, "89% F 2p"], [16.2, 80.6, 8, "95% F 2p"], [17.9, 64.3, 2, "67% F 2p"], [17.9, 75.5, 4, "88% F 2p"], [19.2, 38.9, 4, "63% N 2p, 28% H 1s"], [20.1, 64.9, 2, "67% F 2p"], [30.2, 51.0, 2, "60% N 2s, 33% H 1s"], [36.3, 106.0, 2, "89% F 2s"], [37.5, 101.3, 6, "85% F 2s"], [394.2, 601.3, 2, "100% N 1s", "DFT's"], [673.3, 1012.8, 8, "100% F 1s", "DFT's"]], "BEB_cross_section_Å²": {"15 eV": 0.0945, "20 eV": 1.34, "30 eV": 4.45, "50 eV": 7.83, "70 eV": 9.22, "100 eV": 9.8, "200 eV": 8.85, "500 eV": 5.77, "1000 eV": 3.65}, "its_peak": {"eV": 108, "Å²": 9.82}, "BEB_rate_coefficient_for_Maxwellian_electrons_m³_per_s": {"kT = 2 eV": 2.7e-17, "kT = 3 eV": 4.6e-16, "kT = 5 eV": 5.2e-15, "kT = 10 eV": 4.2e-14}, "agreement": "Its first level, at 13.45 eV, is 4% above ωB97M-V's vertical ionisation energy. Its peak is 16% above that on Hartree–Fock's levels, and its rate at kT = 3 eV is 55% above theirs."}, "in_ωB97M-V": {"dipole_moment_D": 5.96, "mean_polarisability_Å³": 5.26}, "atoms_in_ωB97X-D3(BJ)_Å": "Si 0.000 0.000 0.000; F 1.472 -0.262 -0.579; F -1.244 -0.091 -1.008; F -0.202 -1.431 0.703; F -0.152 0.899 1.319; N 0.263 1.859 -0.911; H 1.070 2.335 -0.519; H 0.410 1.749 -1.909; H -0.554 2.444 -0.769", "notes_on_the_results": {"doubts": ["ωB97M-V is 0.36 eV from CCSD(T) for the vertical ionisation energy, so the main value is unsure."]}, "run_times": ["ωB97X-D3(BJ) relaxations of a neutral species, with its vibrations, and its single points in four functionals and with spin–orbit coupling, and its ions at that structure, its Hartree–Fock orbitals and its dipole in small fields, in PySCF (9 atoms): 442 s on 4 vCPUs (Intel Xeon).", "ωB97X-D3(BJ) single points of a neutral and its cation, with the neutral's Hartree–Fock orbitals and G0W0 levels, in PySCF (9 atoms): 39 s on 4 vCPUs (Intel Xeon)."]}